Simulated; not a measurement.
{"formula": "CdAl2Se4", "space_group": "Fd-3m", "property": "spin–orbit splittings at the band edges", "method": {"name": "r²SCAN with spin–orbit coupling", "program": "dft", "known_error": "In our tests on 11 semiconductors with no atom heavier than tellurium, r²SCAN's split-off energies were typically 5% under the measured ones (in Carrier and Wei, arXiv:cond-mat/0403409), while its gaps are usually too narrow, and its spin splittings have had only one test against measurement (Sakano et al., arXiv:1205.3005)."}, "notes": ["The bands, and so the gap, were made self-consistent with spin–orbit coupling, with no atom moved.", "The crystal has an inversion, which with time reversal keeps every level twofold, so no band's spins are split.", "The remaining notes are on the crystal's structure and ground state.", "A real form can lie above another if it is made at high pressure or temperature. DFT can also misrank two forms, as r²SCAN puts rutile above anatase, and hcp Co above bcc.", "The gap in r²SCAN is typically 20 to 30% too narrow, by our tests."], "caution": "The crystal's structure or ground state is in some doubt; see the notes after the results.", "values": {"r²SCAN_gap_without_the_coupling_eV": 2.05, "r²SCAN_gap_with_the_coupling_eV": 1.96, "valence_top_at": "Γ", "conduction_bottom_at": "Γ", "valence_spin_splitting_meV": 0, "valence_spin_splitting_coefficient_α_eV_Å": 0, "conduction_spin_splitting_meV": 0, "conduction_spin_splitting_coefficient_α_eV_Å": 0}, "measured": ["Measured on Al2CdSe4 (I-4): band gap 2.95 eV (single crystal, 295 K, transmittance and reflectance).", "Measured on CdAl2Se4 (I-4): band gap 3.07 eV (single crystal, 85 K, transmittance and reflectance).", "Measured on CdAl2Se4 (I-4): optical gap 2.95 eV (assuming a direct transition, at room temperature, by optical transmittance and reflectance, on a single crystal)."], "structure": {"origin_choice": 2, "cell": {"a": 10.865}, "sites": [["Cd", "8a", 0.125, 0.125, 0.125], ["Al", "16d", 0.5, 0.5, 0.5], ["Se", "32e", 0.2636, 0.2636, 0.2636]], "relaxed_in": "r²SCAN", "starting_structure": "a calculated one from the Materials Project"}, "ground_state": {"method": "r²SCAN", "program": "dft", "energy_above_hull_meV_per_atom": 58, "magnetic_order": "none"}, "notes_on_the_results": {"notes": ["Without the coupling, neither edge is a threefold level that lies clear of the other bands, so no split-off energy is given.", "The remaining notes are on the crystal's structure and ground state.", "The crystal lies 58 meV per atom above another structure of this formula, a measured one (COD 1537367) in space group I-4."]}, "run_times": {"this_property": ["r²SCAN+SOC single point with band energies (14 atoms, 3×3×3 k-mesh, with a search for the band edges over many further k-points): 11 s on 16 vCPUs (AMD EPYC)."]}}